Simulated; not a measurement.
{"step": "Cu(iPr-amd)* + H* → Cu* + HiPr-amd*", "covered_by": "H*, 30 in the cell, or 16.4 a nm²", "abbreviations": {"HiPr-amd": "N,N'-diisopropylacetamidine, C8H18N2", "iPr-amd": "N,N'-diisopropylacetamidinate, C8H17N2"}, "face": "θ-CuAl₂(001)", "about": "Part of a network of reactions for the thermal atomic layer deposition of CuAl2 on itself. The slab was cut from the crystal at rev-vdW-DF2's lattice (a = 6.044, c = 4.870 Å), and is 7.1 Å thick, with its lowest 55% of atoms held and Al outermost. In rev-vdW-DF2 it had the lowest surface energy of 29 endings of 9 low-index faces that aren't polar, each in its smallest cell, at chemical potentials midway between those of the film's equilibria with its two neighbouring solids. In rev-vdW-DF2's tests of this slab with Cl, CO and an adatom, a finer k-mesh than the energies' moved an energy of adsorption by up to 0.07 eV (5.8%), a wider cell (where the site was the same) by 0.02 eV (1.8%), and more held layers by 0.10 eV (8.0%), where the percentages are of those energies' mean size. The film is taken to be this form of the crystal, though it may grow in another, or be amorphous.", "method": "Plane-wave PAW DFT in our DFT code. rev-vdW-DF2 made the structures and vibrations, from starts that learned potentials proposed, and r²SCAN+rVV10, optB88-vdW and RPBE are single points on those structures. optB88-vdW is close kin to rev-vdW-DF2, so their agreement shows little. RPBE has no dispersion, so it binds large fragments too weakly, to the slab and to each other. A star marks what is adsorbed. Energies are electronic, with no zero-point energy unless they say so. PET-MAD ran with D3 dispersion. The slab is Al80Cu30, with its lowest 60 atoms held, in a cell of 1.83 nm² by 25 Å, with a dipole correction. Its k-mesh is 2×2 shifted for structures and 3×3 for energies, which are extrapolated from a Gaussian smearing of 0.2 eV. Each energy had a search for lower electronic states. rev-vdW-DF2's also tested for a magnet, and the other methods have spin only where it found one. In a bond or a structure the slab's atoms are marked (s) and the layer's (l), and z is from the slab's highest atom under the layer alone. Atoms count as bonded within 1.22 times the sum of their covalent radii plus 0.1 Å, and hollows of different stacking aren't told apart. Wavenumbers are with the slab held still, so by the reduced mass the stretch of a bond to one of its atoms is too low, by up to about half where that atom is much the lighter. The layer is held still too, so the stretch of a heavy atom's bond to one of its light atoms can be several times too low. The layer's copies are spectators, and whatever the equation names is added to them. Every structure has that same count, which stay whole on the slab but are arranged anew, and its energy is taken against the layer alone, as its own search arranged it, which needn't be the lowest way. What is added can squeeze the spectators into the rest of a small cell, which can cost more than on a wide face at this coverage. Only a metal atom that is added, bare or in a complex, may bond to spectators, and not if one of its ligands is their like. Any other bond to one counts as another species, and so as another step. Whether such a layer would form, or last at a process's temperature, isn't tested here. Each reactant and product is at its lowest found, in a cell of its own with the whole layer. But Cu(iPr-amd)* was sought by landing the free molecule, so a lower form may lie behind a barrier. A path may pass through such a form, and the values still count from the given one.", "the_layer_alone_in_rev-vdW-DF2": {"copies_by_their_bonds": {"H to 1 Al": 14, "H to 2 Al": 14, "H to 1 Al and 1 Cu": 2}, "copies_under_a_slab_atom": 4, "it_rebuilds_the_face": "It moves atoms of the slab by up to about 1.4 Å."}, "search": "The learned potential PET-MAD began 64 scans, tried tops in 144 further arrangements of the spectators, and refined the lowest. DFT tried 3 of its lowest paths, and a lower one may exist. Moves between sites, of the spectators too, are taken to be faster than the step.", "known_errors": ["Against 15 barriers of small molecules on Ru, Rh, Ir and NiAl, derived from measurements (three are those of functionals that match molecular beams, one of them RPBE), the mean absolute error was 0.41 eV (46% of the mean size) in rev-vdW-DF2, 0.50 (55%) in r²SCAN+rVV10, 0.35 (39%) in optB88-vdW and 0.16 (18%) in RPBE. On average rev-vdW-DF2 put the 7 from the gas 0.56 eV (77%) too low, the 5 splittings on the surface 0.29 eV (31%) too low and the 3 recombinations 0.28 eV (22%) too high. In rev-vdW-DF2, 29 differences between them of over 0.2 eV (0.87 on average) were 58% off, and 86% had the right sign. So rev-vdW-DF2 missed our pass mark (0.2 eV and 25%, with differences under 50% off and 85% right in sign). RPBE met it. Trends between faces are barely tested. No measured case had a halogen, a precursor or a large ligand, or was on Mo or a silicide.", "In all 26 whole reactions that were checked against tabulated enthalpies (of metal halides, carbonyls and RuO₄), all four methods put the way from the gaseous precursor to the film too far uphill, by a mean 1.6 to 1.9 eV a molecule (47% to 57% of the mean size). Their spread doesn't show this error, and how it's shared among the steps is unknown.", "That check is of clean faces. Among spectators only two values were checked, water's binding among O on Ru and CO's barrier to burning among O on Rh (with 0.44 of a layer, against the measured 0.5), and the mean absolute error was 0.18 eV (20% of the mean size) in rev-vdW-DF2, 0.33 (37%) in r²SCAN+rVV10, 0.18 (21%) in optB88-vdW and 0.27 (30%) in RPBE. These are too few for a pass.", "A lower arrangement may exist. A fragment that is no step's reactant has seldom had such a start.", "Of 161 random states and tops on covered faces, a search twice as long from another seed found one lower by over 0.1 eV for 29 (18%), by 1.12 eV at most, and only a higher one for 25. It found one for 1 of the 2 that had none.", "In 14 random cases with no spin in the narrower cells, VASP's r²SCAN+rVV10 gave the saddles' heights over their two ends within 0.008 eV of this program's on average (1.0% of their mean size), and 0.04 eV at worst."], "outcome": "The top is a saddle that was converged on DFT's forces, with a negative curvature along its mode. DFT relaxations from its two sides gave the structures before and after it. Those could stop at 0.05 eV/Å, so either may be a shelf and no true minimum.", "top_above_the_reactants_eV": {"covered": {"rev-vdW-DF2": 2.27, "r²SCAN+rVV10": 2.12, "optB88-vdW": 2.54, "RPBE": 2.26, "range": "0.42 eV, 18% of their mean size (0.42 eV without RPBE)"}, "clean": {"rev-vdW-DF2": 1.39, "r²SCAN+rVV10": 1.38, "optB88-vdW": 1.51, "RPBE": 1.48}}, "rise_of_the_top_from_the_clean_face_eV": {"rev-vdW-DF2": 1.06, "r²SCAN+rVV10": 0.65, "optB88-vdW": 1.15, "RPBE": 1.42, "range": "0.77 eV, 72% of their mean size (0.50 eV without RPBE)", "signs": "agree"}, "rates": {"about": "By transition-state theory, at kT/h over the highest in free energy of the top and the two sides, with no tunnelling, diffusion or count of equivalent paths. Where two fragments meet, a constant is per site, and is to be multiplied by both coverages. The adsorbate's atoms vibrate harmonically on a rigid slab, with imaginary modes and those under 50 cm⁻¹ raised to that, which understates the entropy of what is loosely bound. They leave out the layer's own vibrations and the entropy of its arrangements. The products apart have no energy here, so no rise to them is counted.", "°C": [200, 300, 400], "forward": {"rev-vdW-DF2_zero_point_change_to_the_top_eV": -0.07, "rev-vdW-DF2_prefactor_over_the_top_at_300_°C_per_s": "1.6e+13", "log10_rate_constant_per_s": {"rev-vdW-DF2": [-10.3, -6.2, -3.2], "r²SCAN+rVV10": [-8.7, -4.8, -2.1], "optB88-vdW": [-13.2, -8.5, -5.2], "RPBE": [-10.2, -6.0, -3.1], "range": [4.5, 3.7, 3.1], "range_without_RPBE": [4.5, 3.7, 3.1]}}}, "in_rev-vdW-DF2": {"apart": {"Cu(iPr-amd)*": "Cu to 4 Al and 1 Cu; N to 1 Al; Cu to a spectator's H (×2)", "H*": "H to 1 Al and 1 Cu"}, "along_the_path": {"before": {"eV_against_the_top_on_the_structures_mesh": -1.38, "parting_Cu1–N7_Å": 1.98, "forming_N7–H29_Å": 2.89, "bonded": "Cu to 3 Al and 1 Cu; N to 1 Al; H to 2 Al; Cu to a spectator's H (×3)"}, "top": {"eV_against_the_top_on_the_structures_mesh": 0.0, "parting_Cu1–N7_Å": 2.25, "forming_N7–H29_Å": 1.53, "bonded": "Cu to 3 Al and 1 Cu; N to 1 Al; Cu to a spectator's H"}, "after": {"eV_against_the_top_on_the_structures_mesh": -1.52, "parting_Cu1–N7_Å": 3.94, "forming_N7–H29_Å": 1.03, "bonded": "Cu to 6 Al and 2 Cu; N to 1 Al; Cu to a spectator's H"}}, "at_the_top": {"bonds_to_the_slab_Å": {"Cu1–Al(s)": [2.41, 2.42, 2.42], "Cu1–Cu(s)": [2.47], "N18–Al(s)": [1.91]}, "own_bonds_Å": {"C2–C6": 1.51, "Cu1–N7": 2.25, "C6–N7": 1.34, "N7–C8": 1.48, "C8–C10": 1.53, "C8–C14": 1.53, "C6–N18": 1.34, "N18–C19": 1.49, "C19–C21": 1.53, "C19–C25": 1.53, "Cu1–H29": 1.59}, "bader_charge_e": -1.23, "bader_charges_e": {"Cu1": -0.66, "C2": 0.02, "C6": 1.02, "N7": -1.08, "C8": 0.36, "C10": 0.02, "C14": 0.01, "N18": -1.36, "C19": 0.33, "C21": 0.02, "C25": 0.02}, "work_function_eV": {"the_layer_alone": 5.38, "with_it": 4.1}, "wavenumbers_cm-1": "1227i 42 47 66 75 96 108 110 120 130 143 167 179 182 199 213 228 237 255 281 287 319 381 409 419 449 481 507 574 665 717 787 812 870 899 905 912 925 929 993 1010 1052 1100 1109 1115 1130 1156 1169 1288 1298 1324 1333 1349 1351 1355 1368 1375 1400 1420 1422 1426 1427 1431 1438 1444 1445 1456 1457 1482 1539 2880 2935 2944 2946 2950 2953 2965 3002 3013 3014 3014 3017 3019 3025 3028 3032 3133", "to_the_nearest_spectators_Å": ["Cu1–H(l) 1.63", "H28–H(l) 2.17", "H12–H(l) 2.23"], "structure_Å": "Cu1 0.00 0.00 -0.07; C2 1.11 0.90 4.18; H3 0.91 -0.13 4.51; H4 0.41 1.57 4.70; H5 2.12 1.17 4.49; C6 0.92 1.01 2.69; N7 -0.15 0.43 2.14; C8 -1.26 -0.12 2.94; H9 -1.16 0.25 3.97; C10 -1.20 -1.64 2.95; H11 -0.25 -2.01 3.36; H12 -1.30 -2.04 1.93; H13 -2.02 -2.05 3.56; C14 -2.59 0.41 2.41; H15 -2.61 1.51 2.40; H16 -3.41 0.05 3.04; H17 -2.78 0.05 1.39; N18 1.79 1.68 1.91; C19 2.98 2.41 2.42; H20 3.41 2.85 1.50; C21 2.63 3.59 3.32; H22 1.84 4.21 2.87; H23 2.31 3.28 4.33; H24 3.52 4.23 3.45; C25 4.09 1.51 2.99; H26 3.94 1.25 4.05; H27 5.05 2.04 2.92; H28 4.18 0.58 2.41; H29 -0.59 1.15 0.86; Cu(s) 0.87 -1.37 -1.93; Al(s) -1.53 1.53 -1.13; Al(s) 1.34 2.01 0.08; Al(s) -1.54 -1.46 -1.24; H(l) 1.48 -0.23 -0.72; H(l) 5.78 -0.29 1.25; H(l) -1.93 -2.67 -0.11"}}, "notes": ["Some of the clean face's values are from a cell of another width."], "doubts": ["Some of these results are doubtful; see the notes after them."], "notes_on_the_results": {"doubts": ["Cu(iPr-amd)*, with the layer, moves an atom of the slab by about 1.49 Å, so it doesn't simply lie on the face as that was cut.", "H*, with the layer, moves an atom of the slab by about 1.59 Å, so it doesn't simply lie on the face as that was cut.", "The top, with the layer, moves an atom of the slab by about 1.59 Å, so it doesn't simply lie on the face as that was cut.", "On the clean face, past the top the new bond has formed, but the products are still joined. DFT didn't follow the rest of the way, so the barrier may be too low."]}, "run_times": ["a search for a fragment's layers with the learned potential PET-MAD (153 atoms): 3,264 s on 16 vCPUs (AMD EPYC).", "anneals by molecular dynamics, and relaxations with a learned potential, and not DFT (140 atoms): 100 s on one shared H100.", "relaxations with a learned potential, and not DFT (140 atoms): 2 s on one shared H100.", "rev-vdW-DF2 relaxation of a slab in our DFT code, 5 runs (140 atoms): 81 to 503 s each on 16 vCPUs (AMD EPYC, Intel Xeon).", "rev-vdW-DF2 single point on a slab in our DFT code, with a search for lower electronic states, 4 runs (140 to 169 atoms): 32 to 316 s each on 16 vCPUs (AMD EPYC, Intel Xeon).", "a search for a fragment's poses with the learned potential PET-MAD (138 atoms): 2,123 s on 16 vCPUs (Intel Xeon).", "a search for a step's saddles with the learned potential PET-MAD, 2 runs (139 to 169 atoms): 6,820 to 8,187 s each on 16 vCPUs (AMD EPYC, Intel Xeon).", "a search for a fragment's poses among spectators with the learned potential PET-MAD (168 atoms): 3,041 s on 16 vCPUs (AMD EPYC).", "rev-vdW-DF2 search for a saddle and its ends in our DFT code, with the learned potential PET-MAD choosing the steps (169 atoms): 13,931 s on 16 vCPUs (Intel Xeon).", "r²SCAN+rVV10 single point on a slab in our DFT code, with a search for lower electronic states, 2 runs (140 to 169 atoms): 163 to 698 s each on 16 vCPUs (AMD EPYC, Intel Xeon).", "optB88-vdW single point on a slab in our DFT code, with a search for lower electronic states, 2 runs (140 to 169 atoms): 181 to 236 s each on 16 vCPUs (Intel Xeon).", "RPBE single point on a slab in our DFT code, with a search for lower electronic states, 2 runs (140 to 169 atoms): 58 to 229 s each on 16 vCPUs (AMD EPYC, Intel Xeon).", "rev-vdW-DF2 force constants of an adsorbate by finite differences in our DFT code, 5 runs (169 atoms): 1,348 to 3,450 s each on 16 vCPUs (Intel Xeon)."]}